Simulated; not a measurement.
{"formula": "Cr(BF4)F", "space_group": "C2/c", "property": "relaxed structure and formation energy", "method": {"name": "r²SCAN+U (U = 1 eV on Cr)", "program": "dft", "known_error": "On oxides and halides with a U in our tests, it missed measured formation enthalpies by 0.03 eV per atom and volumes by 1% on average. Its competing phases and elements may have used any of our builds. Put on one zero, their energies agreed within 0.13 meV per atom in nine of ten, but about one magnetic run in fifty ended in another state."}, "notes": ["A learned potential took the relaxation's first steps, and DFT finished it. No distortion of lower symmetry was looked for, except any that an order of spins or orbitals brings, so the crystal may be unstable against one.", "The hull is built from a list of measured and predicted phases of these elements, in the same method. Most of those were relaxed by a learned potential and then loosely by DFT, which in a few left the potential's cell as it was.", "The energies of the metals with a U, and of O₂, F₂ and Cl₂, each have a shift that is fitted to measured formation enthalpies.", "In our tests on fluorides of Cr and Co, the method favoured the metal's higher valence by about 0.2 eV per metal atom, which bears on the energy above the hull.", "A label such as F1 counts that element's sites, in the structure's order.", "The formation energy is relative to Cr's fitted energy, α-rhombohedral B and F₂'s fitted energy.", "Our list of phases has no other structure of this formula, so none was compared.", "In our tests on five chlorides and bromides, the gap in r²SCAN with a U was up to 1.5 eV too narrow. We have tested no fluoride, whose gap may be several eV too narrow.", "r²SCAN+U can choose the wrong magnetic order, or give one to a crystal that really has none."], "caution": "Some of these results are doubtful; see the notes after them.", "values": {"formation_energy_eV_per_atom": -2.914, "energy_above_hull_meV_per_atom": 0, "band_gap_eV": 2.17, "gap_is_direct": true, "least_direct_gap_eV": 2.17, "density_g_per_cm3": 2.73, "volume_Å3_per_atom": 13.71, "magnetic_order": "ferromagnetic", "kind_of_order_is_decided_in_this_method": false, "net_moment_μB_per_formula_unit": 4.0, "dimensions_of_bonding": 3, "is_polar": false, "nearest_neighbours_Å": {"B–F": 1.38, "Cr–F": 1.94}, "neighbours": {"Cr": "6 F (2 at 1.94, 2 at 2.09 and 2 at 2.38 Å) [CrF₆ octahedron, uneven bonds, angles 86 to 94°]", "B": "4 F (2 at 1.38 and 2 at 1.42 Å)", "F1": "2 Cr at 1.94 Å (135° apart)", "F2": "1 B at 1.42 Å and 1 Cr at 2.09 Å (B–F–Cr 134°)", "F3": "1 B at 1.38 Å and 1 Cr at 2.38 Å (B–F–Cr 141°)"}, "shortest_distances_of_other_pairs_Å": {"Cr–Cr": 3.58}, "lowest_mixture_of_other_formulas": [{"formula": "Cr(BF4)2", "space_group": "C2/m", "share_of_atoms": 0.786, "formation_energy_eV_per_atom": -2.965, "structure_is_from": "our own calculations"}, {"formula": "CrF3", "space_group": "R-3c", "share_of_atoms": 0.191, "formation_energy_eV_per_atom": -3.044, "structure_is_from": "the Materials Project"}, {"formula": "Cr", "share_of_atoms": 0.024}], "energy_above_that_mixture_meV_per_atom": -4}, "structure": {"cell": {"a": 7.384, "b": 8.145, "c": 7.166, "beta": 117.02}, "sites": [["Cr", "4a", 0, 0, 0], ["B", "4e", 0, 0.3331, 0.25], ["F", "4e", 0, 0.9099, 0.25], ["F", "8f", 0.0798, 0.23, 0.1448], ["F", "8f", 0.1552, 0.4279, 0.3953]], "relaxed_in": "r²SCAN+U (U = 1 eV on Cr)", "before_relaxation": {"source": "a calculated one from the Alexandria database", "space_group": "C2/c", "cell": {"a": 7.436, "b": 8.255, "c": 7.362, "beta": 116.52}, "sites": [["Cr", "4a", 0, 0, 0], ["B", "4e", 0, 0.3399, 0.25], ["F", "4e", 0, 0.9134, 0.25], ["F", "8f", 0.0706, 0.2383, 0.1375], ["F", "8f", 0.159, 0.4361, 0.3852]]}}, "notes_on_the_results": {"notes": ["Through its 6 F, Cr shares corners with 2 Cr (Cr–F–Cr 135°) and 4 B. Through its 4 F, B shares corners with 4 Cr.", "The relaxed crystal is itself among the listed phases, one from Alexandria.", "The lowest calculated mixture of competing phases rests on the fitted energy of Cr, with which that metal's compounds are usually off by 0.1 eV for each of its atoms, and seldom by over 0.3. Alloys and other metal-rich compounds of Cr are left out in r²SCAN+U, and one of them might lower the mixture.", "The magnetic order is undecided, since the lowest states are too close to rank with confidence.", "The gap depends on the order: in r²SCAN+U and on the same k-points, another state, with opposed spins and no net moment, has a gap that is 0.07 eV wider.", "Occupations of the d shells' natural orbitals, out of 1 for each spin, with U = 1 eV on Cr: Cr, majority 0.99, 0.98 × 2, 0.97, 0.16 and minority 0.12, 0.05 × 2, 0.04, 0.02.", "The electrons with a U may settle in several states, and this is the lowest that a search found in this cell.", "The band gap is direct, at Γ. Both edges of the gap belong to the majority spin."]}, "run_times": {"relaxation_and_ground_state": ["The learned potential PET-OMat, first guess at the structure, which DFT may not use (14 atoms): 9 s on 4 vCPUs (AMD EPYC).", "r²SCAN+U single point, 13 runs (spin-polarised): from 6 s (14 atoms, 42 k-points, light settings) to 15 s (28 atoms, 16 k-points, light settings) on 4 vCPUs (AMD EPYC), summing to 2.1 min.", "r²SCAN+U single point, 7 runs (spin-polarised): from 9 s (28 atoms, 24 k-points, light settings) to 30 s (28 atoms, 144 k-points) on 16 vCPUs (AMD EPYC), summing to 1.8 min.", "r²SCAN+U search for the lowest filling of the orbitals, 2 runs (14 atoms, 18 k-points, spin-polarised, light settings): 5 to 20 s each on 4 vCPUs (AMD EPYC).", "r²SCAN+U relaxation (14 atoms, 45 k-points, spin-polarised, 11 steps): 15 s on 16 vCPUs (AMD EPYC).", "r²SCAN+U single point with band energies, 2 runs (14 atoms, 288 k-points, spin-polarised): 14 s (bands at 5 k-points) and 22 s (bands at 89 k-points) on 16 vCPUs (AMD EPYC).", "Together these used 53 vCPU-minutes."]}}